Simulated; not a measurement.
{"step": "Mo(NH2)F* → Mo(NH2)* + F*", "face": "β-Mo₂N(001)", "about": "Part of a network of reactions for the thermal atomic layer deposition of Mo2N on itself. The slab was cut from the crystal at rev-vdW-DF2's lattice (a = 4.244, c = 7.987 Å), and is 10.3 Å thick, with its lowest 67% of atoms held and Mo and N outermost. In rev-vdW-DF2 it had the lowest surface energy of 12 endings with the film's own formula, of 8 low-index faces that aren't polar, each in its smallest cell. In rev-vdW-DF2's tests of this slab with Cl, CO and an adatom, a finer k-mesh than the energies' moved an energy of adsorption by up to 0.03 eV (1.3%), a wider cell (where the site was the same) by 0.01 eV (0.4%), and more held layers by 0.01 eV (0.6%), where the percentages are of those energies' mean size. In rev-vdW-DF2 3.5% of the bulk crystal's phonon modes are imaginary, down to 125i cm⁻¹, so it may distort, though this slab didn't. By that functional's static energies this ending would take up more N wherever the film is stable, so a lone fragment here binds to a face that would probably be partly covered. Vibrations are taken on a rigid slab, so by the reduced mass the stretch of a bond to one of its N, other than H's, can be a quarter or more too low. The film is taken to be this form of the crystal, though it may grow in another, or be amorphous.", "method": "Plane-wave PAW DFT in our DFT code. rev-vdW-DF2 made the structures and vibrations, from starts that learned potentials proposed, and r²SCAN+rVV10, optB88-vdW and RPBE are single points on those structures. optB88-vdW is close kin to rev-vdW-DF2, so their agreement shows little, and RPBE has no dispersion, so it binds large fragments too weakly. A star marks what is adsorbed. Each fragment is alone in its cell on a clean face, where a film that grows is crowded and rough. Energies are electronic, with no zero-point energy unless they say so. The slab is Mo72N36, with its lowest 72 atoms held, in a cell of 1.08 nm² by 25 Å, with a dipole correction. Its k-mesh is 2×2 shifted for structures and 3×3 shifted for energies, which are extrapolated from a Gaussian smearing of 0.2 eV. Each energy had a search for lower electronic states. rev-vdW-DF2's also tested for a magnet, and the other methods have spin only where it found one. Wavenumbers are with the slab held still, so by the reduced mass the stretch of a bond to one of its atoms is too low, by up to about half where that atom is much the lighter. Reactants and products are each at their lowest found, and apart, from runs that aren't among those timed here. Atoms count as bonded within 1.22 times the sum of their covalent radii plus 0.1 Å, and hollows of different stacking aren't told apart.", "search": "The learned potential PET-MAD began 18 scans and 40 guesses with the bonds half made, and refined the lowest, which it also tried at 24 other places. Another learned potential climbed from 32 copies of the lowest tops. DFT tried 3 of the lowest paths, and a lower one may exist. Moves between sites and conformers are taken to be faster than the step. One calculator jumped between all these structures, which is the likely cause of any warning on its trajectory's energy.", "known_errors": ["Against 15 barriers of small molecules on Ru, Rh, Ir and NiAl, derived from measurements (three are those of functionals that match molecular beams, one of them RPBE), the mean absolute error was 0.41 eV (46% of the mean size) in rev-vdW-DF2, 0.50 (55%) in r²SCAN+rVV10, 0.35 (39%) in optB88-vdW and 0.16 (18%) in RPBE. On average rev-vdW-DF2 put the 7 from the gas 0.56 eV (77%) too low, the 5 splittings on the surface 0.29 eV (31%) too low and the 3 recombinations 0.28 eV (22%) too high. In rev-vdW-DF2, 29 differences between them of over 0.2 eV (0.87 on average) were 58% off, and 86% had the right sign. So rev-vdW-DF2 missed our pass mark (0.2 eV and 25%, with differences under 50% off and 85% right in sign). RPBE met it. Trends between faces are barely tested. No measured case had a halogen, a precursor or a large ligand, or was on Mo or a silicide.", "In all 26 whole reactions that were checked against tabulated enthalpies (of metal halides, carbonyls and RuO₄), all four methods put the way from the gaseous precursor to the film too far uphill, by a mean 1.6 to 1.9 eV a molecule (47% to 57% of the mean size). Their spread doesn't show this error, and how it's shared among the steps is unknown.", "A random 162 steps were searched again on PET-MAD alone, about three times as hard and from another seed. In rev-vdW-DF2 its top was over 0.1 eV lower (about 14% of a typical barrier) in 24, and that much higher in 11. Only 10 of the lower ones were converged saddles that lead to the products, and those were at most 0.5 eV lower.", "As a test of the program alone, VASP made r²SCAN+rVV10 single points on the same structures for 1099 steps of smaller fragments without spin. Its barriers differed from our DFT code's by a mean 0.004 eV (0.6% of their mean size), and by at most 0.03."], "outcome": "The top is a saddle that was converged on DFT's forces, with a negative curvature along its mode. DFT relaxations from its two sides gave the structures before and after it. Those could stop at 0.05 eV/Å, so either may be a shelf and no true minimum.", "top_above_the_reactants_eV": {"rev-vdW-DF2": 1.09, "r²SCAN+rVV10": 1.04, "optB88-vdW": 1.13, "RPBE": 1.13, "range": "0.09 eV, 8% of their mean size (0.09 eV without RPBE)"}, "reaction_energy_eV": {"rev-vdW-DF2": 0.79, "r²SCAN+rVV10": 0.72, "optB88-vdW": 0.83, "RPBE": 0.8, "range": "0.11 eV, 14% of their mean size (0.11 eV without RPBE)", "signs": "agree"}, "rates": {"about": "By transition-state theory, at kT/h over the highest in free energy of the top and the two sides, with no tunnelling, diffusion or count of equivalent paths. Where two fragments meet, a constant is per site, and is to be multiplied by both coverages. The adsorbate's atoms vibrate harmonically on a rigid slab, with imaginary modes and those under 50 cm⁻¹ raised to that, which understates the entropy of what is loosely bound.", "°C": [200, 300, 400], "forward": {"rev-vdW-DF2_zero_point_change_to_the_top_eV": -0.02, "rev-vdW-DF2_prefactor_over_the_top_at_300_°C_per_s": "9.2e+12", "log10_rate_constant_per_s": {"rev-vdW-DF2": [1.6, 3.6, 5.0], "r²SCAN+rVV10": [2.1, 4.1, 5.4], "optB88-vdW": [1.1, 3.2, 4.7], "RPBE": [1.1, 3.2, 4.7], "range": [1.0, 0.9, 0.7], "range_without_RPBE": [1.0, 0.9, 0.7]}}, "backward": {"rev-vdW-DF2_zero_point_change_to_the_top_eV": -0.01, "rev-vdW-DF2_prefactor_over_the_top_at_300_°C_per_s": "3.3e+12", "log10_rate_constant_per_s": {"rev-vdW-DF2": [9.4, 10.0, 10.4], "r²SCAN+rVV10": [9.3, 9.9, 10.3], "optB88-vdW": [9.4, 10.0, 10.4], "RPBE": [9.1, 9.7, 10.1], "range": [0.3, 0.3, 0.3], "range_without_RPBE": [0.1, 0.1, 0.1]}}}, "in_rev-vdW-DF2": {"apart": {"Mo(NH2)F*": "Mo to 4 Mo; F to 1 Mo; N to 1 Mo", "Mo(NH2)*": "Mo to 5 Mo and 1 N; N to 1 Mo", "F*": "F to 1 Mo"}, "along_the_path": {"before": {"eV_against_the_top_on_the_structures_mesh": -1.11, "parting_Mo1–F2_Å": 2.04, "bonded": "Mo to 4 Mo; F to 1 Mo; N to 1 Mo"}, "top": {"eV_against_the_top_on_the_structures_mesh": 0.0, "parting_Mo1–F2_Å": 3.29, "bonded": "Mo to 5 Mo; F to 1 Mo; N to 1 Mo"}, "after": {"eV_against_the_top_on_the_structures_mesh": -0.05, "parting_Mo1–F2_Å": 3.71, "bonded": "Mo to 5 Mo; F to 2 Mo; N to 1 Mo"}}, "at_the_top": {"bonds_to_the_slab_Å": {"Mo1–Mo(s)": [2.32, 2.54, 2.61, 2.91, 3.11], "F2–Mo(s)": [2.01], "N3–Mo(s)": [2.18]}, "own_bonds_Å": {"Mo1–N3": 2.11, "N3–H4": 1.02, "N3–H5": 1.03}, "bader_charge_e": -0.75, "bader_charges_e": {"Mo1": 0.44, "F2": -0.72, "N3": -1.19, "H4": 0.36, "H5": 0.36}, "work_function_eV": {"clean": 4.15, "with_it": 3.93}, "d_band_centre_of_the_bonded_atoms_when_clean_eV": -0.33, "largest_move_of_a_slab_atom_Å": 0.37, "wavenumbers_cm-1": "18i 109 128 139 168 222 336 436 513 615 682 699 1487 3335 3424", "structure_Å": "Mo1 0.00 0.00 1.04; F2 -1.63 2.81 1.57; N3 1.63 -0.98 1.95; H4 2.37 -0.51 2.47; H5 1.38 -1.85 2.44; Mo(s) 0.52 0.16 -2.02; Mo(s) -1.09 -1.52 -0.33; Mo(s) 1.98 1.67 -0.28; Mo(s) -1.01 2.01 -0.16; Mo(s) 1.95 -1.23 -0.19"}}, "doubts": ["Some of these results are doubtful; see the notes after them."], "notes_on_the_results": {"doubts": ["The top had the program's warning on its electronic state: density in vacuum."]}, "run_times": ["a search for a fragment's poses with the learned potential PET-MAD (113 atoms): 716 s on 16 vCPUs (Intel Xeon).", "a search for a step's saddles with the learned potential PET-MAD (113 atoms): 1,293 s on 16 vCPUs (Intel Xeon).", "rev-vdW-DF2 search for a saddle and its ends in our DFT code, with the learned potential PET-MAD choosing the steps, 2 runs (113 atoms): 500 to 2,297 s each on 16 vCPUs (AMD EPYC).", "rev-vdW-DF2 relaxation of a slab in our DFT code (108 atoms): 56 s on 16 vCPUs (AMD EPYC).", "rev-vdW-DF2 single point on a slab in our DFT code, with a search for lower electronic states, 3 runs (108 to 113 atoms): 35 to 522 s each on 16 vCPUs (AMD EPYC, Intel Xeon).", "r²SCAN+rVV10 single point on a slab in our DFT code, with a search for lower electronic states, 2 runs (108 to 113 atoms): 310 to 332 s each on 16 vCPUs (Intel Xeon).", "optB88-vdW single point on a slab in our DFT code, with a search for lower electronic states, 2 runs (108 to 113 atoms): 172 to 247 s each on 16 vCPUs (Intel Xeon).", "RPBE single point on a slab in our DFT code, with a search for lower electronic states, 2 runs (108 to 113 atoms): 105 to 180 s each on 16 vCPUs (Intel Xeon).", "searches for saddles and their ends with a learned potential, and not DFT (113 atoms): 27 s on one shared H100.", "rev-vdW-DF2 force constants of an adsorbate by finite differences in our DFT code (113 atoms): 756 s on 16 vCPUs (Intel Xeon)."]}